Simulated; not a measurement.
{"formula": "Hf2Co3Ga", "space_group": "P6_3/mmc", "property": "orbital make-up of the electronic states", "method": {"name": "r²SCAN, with Löwdin's projections of the states", "program": "our DFT code", "known_error": "In our tests on 61 crystals, our DFT code and VASP agreed within 0.05 eV on a centre and 1 point on a share nine times in ten, but another choice of orbitals often changes a share by 10 to 60% of itself, and typically moves a centre by 0.1 eV, or by 0.3 for an early metal's d and 0.7 for a metal's p."}, "notes": ["Our DFT code projects the states on free atoms' orbitals, made orthogonal by Löwdin's method, and our own script averages over energy, so counts and shares are approximate.", "A shell's centre is the mean energy of the middle 80% of its filled states, over all its element's atoms, and its marks are the means around their 10% and 90% points. Its count includes its share of the bonds, so a formally empty shell has one too.", "Energies are from the Fermi level, and states are counted down to −12 eV, or −17 for Hf 5d, Ga 4s and Ga 4p. A shell may have gaps between its marks, so its centre is a mean and needn't be a level. Weight in a distant band can pull a mark far out, and the centre too.", "Densities of states are of both spins, and are converged to about 5%, except beside narrow peaks and in dips. Those at the Fermi level are averaged over about 0.1 eV, so beside a steep edge they take in its tail.", "The rest of the states lies in shells that aren't named, such as most elements' outer s, or in no orbital, as between the atoms. Most metals' empty p shells aren't projected on, so their neighbours' counts and shares take in part of that weight.", "These states are calculated without spin–orbit coupling, which would split Hf 5d.", "The remaining notes are on the crystal's structure and ground state.", "r²SCAN puts the magnetic metals Cr, Fe and Co too low in energy beside many of their compounds, so one that has been made can seem unstable, most of all where that element is among its competing phases.", "r²SCAN can give a metal moments that are too large, or that the real one lacks, and can choose the wrong order."], "values": {"filled_shells": {"Hf 5d": {"electrons_per_atom": 3.1, "centre_eV": -2.59, "lower_mark_eV": -5.5, "upper_mark_eV": -0.5}, "Co 3d": {"electrons_per_atom": 7.7, "centre_eV": -2.6, "lower_mark_eV": -4.2, "upper_mark_eV": -1.0}, "Ga 4s": {"electrons_per_atom": 1.1, "centre_eV": -7.6, "lower_mark_eV": -9.2, "upper_mark_eV": -3.2}, "Ga 4p": {"electrons_per_atom": 2.8, "centre_eV": -3.39, "lower_mark_eV": -6.1, "upper_mark_eV": -0.7}}, "states_at_the_fermi_level_per_eV_per_atom": 0.41, "mean_states_per_eV_per_atom_in_ranges_from_the_fermi_level": {"−1.5 to 0 eV": 0.75, "−0.3 to 0 eV": 0.79, "0 to 0.3 eV": 0.58, "0 to 1.5 eV": 1.07}, "shares_at_the_fermi_level_percent": {"Co 3d": 54, "Hf 5d": 31, "Ga 4p": 7, "the rest": 7}, "states_at_the_fermi_level_per_eV_per_atom_of_its_element": {"Hf 5d": 0.38, "Co 3d": 0.45, "Ga 4s": 0.006, "Ga 4p": 0.17}}, "structure": {"cell": {"a": 4.928, "c": 8.146}, "sites": [["Hf", "4f", "1/3", "2/3", 0.0703], ["Co", "6h", 0.8262, 0.6524, 0.25], ["Ga", "2a", 0, 0, 0]], "relaxed_in": "r²SCAN", "starting_structure": "a calculated one from the Alexandria database"}, "ground_state": {"method": "r²SCAN", "program": "our DFT code", "energy_above_hull_meV_per_atom": 74, "magnetic_order": "antiferromagnetic"}, "notes_on_the_results": {"notes": ["Within 1.5 eV of the Fermi level the density of states, per eV and atom and averaged over about 0.1 eV, is highest (1.69) at +0.55 eV. It stays above half of that from +0.28 to +1.28 eV. Within 1.5 eV of the Fermi level it is lowest (0.40) at +0.05 eV."]}, "run_times": {"this_property": ["Our DFT code, r²SCAN single point with density of states (12 atoms, 320 k-points, 1,800-point k-mesh for the density of states, spin-polarised): 67 s on 16 vCPUs (AMD EPYC)."]}}